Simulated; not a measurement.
{"formula": "Cs6ZnF8", "space_group": "R-3", "property": "band gap", "method": {"name": "HSE06, without phonons or spin–orbit coupling, but for the values that name the coupling", "program": "dft"}, "notes": ["Coordinates of k are in the reciprocal axes of the conventional cell."], "values": {"band_gap_eV": 7.07, "gap_type": "direct", "valence_top_at": "Γ", "conduction_bottom_at": "Γ", "least_direct_gap_eV": 7.07, "band_gap_with_spin_orbit_eV": 7.07}, "structure": {"cell": {"a": 8.481, "c": 16.947}, "sites": [["Cs", "18f", 0.0258, 0.3992, 0.9131], ["Zn", "3a", 0, 0, 0], ["F", "6c", 0, 0, 0.3463], ["F", "18f", 0.0116, 0.2074, 0.0695]], "relaxed_in": "r²SCAN", "starting_structure": "a guess, made by putting other elements into a known structure and scaling its cell"}, "ground_state": {"method": "r²SCAN", "program": "dft", "energy_above_hull_meV_per_atom": 58, "band_gap_eV": 5.67, "magnetic_order": "none"}, "notes_on_the_results": {"notes": ["The valence bands are as high at a point near k = (0.18, 0.12, 0.58), to within 0.01 eV.", "Spin–orbit coupling doesn't change the gap in r²SCAN on this structure, and so is taken not to change HSE06's."], "on_the_method": {"known_error": "In our tests on 19 halides to which it gave over 6 eV, HSE06 was 2 eV narrower than the measured gap on average."}}, "run_times": {"this_property": ["HSE06 single point with band energies (15 atoms, 3×3×3 k-mesh, bands at 4 k-points): 24 s on 16 vCPUs (Intel Xeon).", "r²SCAN+SOC single point with band energies (15 atoms, 3×3×3 k-mesh, with a search for the band edges over many further k-points): 9 s on 16 vCPUs (Intel Xeon).", "Together these used 8.8 vCPU-minutes.", "Of these, the runs added for a study of the band edges with spin–orbit coupling (methods run: r²SCAN+SOC) used 2.4 vCPU-minutes.", "A calculation may also rest on runs that weren't added for it."]}}